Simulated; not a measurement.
{"formula": "ZrIrAl", "space_group": "Pnma", "property": "Mössbauer parameters", "of": {"nucleus": "193Ir"}, "method": {"name": "r²SCAN", "program": "dft", "known_error": "These runs use's own PAW data, which differ from the ground state's."}, "notes": ["Spin–orbit coupling is left out, which can move the gradients at and beside Ir. In our tests it moved some heavy elements' by next to nothing, and Bi's in Bi₂Se₃ by over half."], "structure": {"cell": {"a": 6.434, "b": 4.274, "c": 7.565}, "sites": [["Zr", "4c", 0.0244, 0.25, 0.1796], ["Ir", "4c", 0.2503, 0.25, 0.8876], ["Al", "4c", 0.1416, 0.25, 0.5622]], "relaxed_in": "r²SCAN", "starting_structure": "a calculated one from the Alexandria database"}, "values": {"sites": {"Ir": {"isomer_shift_mm_per_s": 1.8, "quadrupole_splitting_mm_per_s": 4.72, "Vzz_1e21_V_per_m2": 27.9, "asymmetry": 0.78, "Vzz_axis": "at 48° to its shortest bond (to Al)"}}}, "ground_state": {"method": "r²SCAN", "program": "dft", "energy_above_hull_meV_per_atom": 0, "magnetic_order": "none"}, "notes_on_the_results": {"notes": ["The parameters are for atoms at rest. Velocities are for the γ ray of 73 keV. The splitting has the sign of eQVzz, for the ground level's tabulated quadrupole moment Q of +751 mb (Stone, IAEA, INDC(NDS)-0833, 2021).", "By Löwdin's projections in the DFT code, Ir's d orbitals hold 8.10 electrons, and dxy + dx²−y² − (dxz + dyz)/2 − dz² is 0.00, with z along the axis of Vzz. These counts move charge from anions to cations, so they compare only between sites with like neighbours, and to about 0.03 electron. A positive imbalance makes Vzz more positive, but uneven p orbitals, which aren't counted, often outweigh it.", "The isomer shift is against Ir metal, from the density at the nucleus by a straight line that is fitted to the measured shifts of 7 sites. So few sites make the known error itself unsure, and five of them are complex ions, which we calculated in salts of our own choice."]}, "run_times": {"this_property": ["r²SCAN single point with electric field gradients (12 atoms, 840 k-points): 59 s on 4 vCPUs (Intel Xeon).", "r²SCAN single point with electric field gradients on a coarser k-mesh as a check (12 atoms, 420 k-points): 26 s on 4 vCPUs (Intel Xeon).", "r²SCAN single point (12 atoms, 420 k-points): 28 s on 4 vCPUs (AMD EPYC).", "Together these used 7.5 vCPU-minutes."]}}